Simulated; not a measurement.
{"formula": "Li4ZnNpO6", "space_group": "C2", "property": "relaxed structure and formation energy", "method": {"name": "r²SCAN", "program": "dft", "known_error": "On compounds of Pa to Cm in our tests, with or without rVV10, it missed over 50 measured formation enthalpies by 0.07 to 0.08 eV per atom and 147 volumes by 2.2% on average."}, "notes": ["A learned potential took the relaxation's first steps, and DFT finished it. No distortion of lower symmetry was looked for, except any that an order of spins or orbitals brings, so the crystal may be unstable against one.", "The values with spin–orbit coupling rest on a further run, with no atom moved and the spins started along c. All the others leave it out. With Pa to Cm we haven't tested the coupling's effect on the formation energy against measurement, and it can differ much between functionals and between programs.", "The hull is built from a list of measured and predicted phases of these elements, in the same method. Most of those were relaxed by a learned potential and then loosely by DFT, which in a few left the potential's cell as it was.", "In our tests the cohesive energies of Th to Cm missed by up to 1 eV per atom.", "A label such as Li1 counts that element's sites, in the structure's order.", "The formation energy is relative to bcc Li, hcp Zn, α-Np and O₂ molecules.", "Our list of phases has no other structure of this formula, so none was compared.", "A partly filled 5f shell has several states in r²SCAN, and a calculation can end in one that is up to 0.1 eV per atom above the lowest, with another gap and another ranking of the magnetic orders.", "The moments on neptunium are the spins alone, without the orbital moment, which opposes the spin and is usually as large or larger. The real moments on neptunium, and their order, may be quite different, or they may vanish.", "Neptunium has no stable isotope, so this crystal is radioactive.", "With spin–orbit coupling a gap in r²SCAN is usually too narrow, so it needn't be nearer the real one than the gap without.", "r²SCAN can choose the wrong magnetic order, or give one to a crystal that really has none."], "caution": "Some of these results are doubtful; see the notes after them.", "values": {"formation_energy_eV_per_atom": -2.42, "energy_above_hull_meV_per_atom": 41, "cohesive_energy_eV_per_atom": 4.85, "band_gap_eV": 2.16, "gap_is_direct": true, "least_direct_gap_eV": 2.16, "density_g_per_cm3": 6.02, "volume_Å3_per_atom": 9.8, "magnetic_order": "ferromagnetic", "kind_of_order_is_decided_in_this_method": false, "net_moment_μB_per_formula_unit": 1.0, "formation_energy_with_spin_orbit_eV_per_atom": -2.445, "band_gap_with_spin_orbit_eV": 1.92, "dimensions_of_bonding": 3, "is_polar": true, "nearest_neighbours_Å": {"Np–O": 2.03, "Li–O": 2.09, "Zn–O": 2.11}, "neighbours": {"Li1, Li2 and Li3": "6 O at 2.09 to 2.31 Å [LiO₆ octahedron, uneven bonds, angles 82 to 98°]", "Li4": "6 O (4 at 2.14 and 2 at 2.17 Å) [LiO₆ octahedron, angles 86 to 93°]", "Zn": "6 O (2 at 2.11, 2 at 2.12 and 2 at 2.13 Å) [ZnO₆ octahedron, angles 85 to 92°]", "Np": "6 O (2 at 2.03, 2 at 2.08 and 2 at 2.09 Å) [NpO₆ octahedron]", "O1, O2 and O3": "1 Np at 2.03 to 2.09 Å, 1 Zn at 2.11 to 2.13 Å and 4 Li at 2.09 to 2.31 Å"}, "shortest_distances_of_other_pairs_Å": {"Li–Li": 2.83, "Li–Zn": 2.92, "Li–Np": 3.03, "Zn–Np": 3.03}, "lowest_mixture_of_other_formulas": [{"formula": "Li4NpO5", "space_group": "I4/m", "share_of_atoms": 0.833, "formation_energy_eV_per_atom": -2.626, "structure_is_from": "the Materials Project"}, {"formula": "ZnO", "space_group": "P6_3mc", "share_of_atoms": 0.167, "formation_energy_eV_per_atom": -1.636, "structure_is_from": "the Materials Project"}], "energy_above_that_mixture_meV_per_atom": 41}, "structure": {"cell": {"a": 5.222, "b": 9.153, "c": 5.192, "beta": 108.57}, "sites": [["Li", "2a", 0, 0, 0], ["Li", "2a", 0, 0.309, 0], ["Li", "2a", 0, 0.6806, 0], ["Li", "2b", 0, 0.1633, 0.5], ["Zn", "2b", 0, 0.8278, 0.5], ["Np", "2b", 0, 0.4963, 0.5], ["O", "4c", 0.2456, 0.495, 0.2658], ["O", "4c", 0.2379, 0.6593, 0.7429], ["O", "4c", 0.2441, 0.3361, 0.7427]], "relaxed_in": "r²SCAN", "before_relaxation": {"source": "a calculated one from the Open Quantum Materials Database", "space_group": "C2", "cell": {"a": 5.206, "b": 9.061, "c": 5.19, "beta": 109.07}, "sites": [["Li", "2a", 0, 0, 0], ["Li", "2a", 0, 0.3132, 0], ["Li", "2a", 0, 0.6761, 0], ["Li", "2b", 0, 0.163, 0.5], ["Zn", "2b", 0, 0.829, 0.5], ["Np", "2b", 0, 0.496, 0.5], ["O", "4c", 0.244, 0.4962, 0.2583], ["O", "4c", 0.2453, 0.6601, 0.7459], ["O", "4c", 0.2469, 0.3332, 0.747]]}}, "notes_on_the_results": {"notes": ["The lowest orders that were compared lie within 1 meV per magnetic atom of each other, so in this method the crystal would order only below about 10 K, if at all, unless other pairs of spins couple more strongly.", "Through their 6 O, Li1 to Li3 each share edges with 8 Li, 2 Zn and 2 Np, and corners with 2 Li (Li–O–Li 173 to 177°), 2 Zn and 2 Np. Through its 6 O, Li4 shares edges with 6 Li, 3 Zn and 3 Np, and corners with 6 Li (Li–O–Li 173 to 177°). Through its 6 O, Zn shares edges with 9 Li and 3 Np, and corners with 6 Li. Through its 6 O, Np shares edges with 9 Li and 3 Zn, and corners with 6 Li.", "The magnetic order is undecided, since the lowest states are too close to rank with confidence.", "The band gap is direct, at the zone-boundary point k = (0, 0, 0.5). Both edges of the gap belong to the majority spin. The valence bands are as high at a point near k = (0.33, 1, −0.03), to within 0.01 eV. r²SCAN puts the filled 5f levels of neptunium too high and the empty ones too low, so the real gap may be much wider than r²SCAN's, as it was by 1.5 to 2 eV in our tests of three dioxides. Here k is in the reciprocal axes of the conventional cell."]}, "run_times": {"relaxation_and_ground_state": ["The learned potential PET-OMat, first guess at the structure, which DFT may not use (12 atoms): 10 s on 4 vCPUs (AMD EPYC).", "r²SCAN single point, 7 runs: from 12 s (12 atoms, 60 k-points, light settings) to 80 s (12 atoms, 100 k-points, spin-polarised) on 4 vCPUs (Intel Xeon), summing to 4.7 min.", "r²SCAN single point, 10 runs (spin-polarised): from 13 s (24 atoms, 32 k-points, light settings) to 76 s (24 atoms, 144 k-points) on 16 vCPUs (Intel Xeon), summing to 5.2 min.", "r²SCAN relaxation (12 atoms, 100 k-points, spin-polarised, 9 steps): 84 s on 16 vCPUs (Intel Xeon).", "r²SCAN single point with band energies, 2 runs (12 atoms, 288 k-points, spin-polarised): 39 s (bands at 152 k-points) and 44 s (bands at 20 k-points) on 16 vCPUs (Intel Xeon).", "r²SCAN single point with band energies (12 atoms, 60 k-points, bands at 15 k-points, spin-polarised): 53 s on 4 vCPUs (Intel Xeon).", "r²SCAN+SOC single point with band energies, 2 runs (12 atoms, 60 k-points): 44 s (bands at 15 k-points) and 4.1 min (with a search for the band edges over many further k-points) on 16 vCPUs (Intel Xeon).", "Together these used 3.8 vCPU-hours."]}}